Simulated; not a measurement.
{"formula": "Ti4NbRh3", "space_group": "P4/mmm", "property": "electric field gradients and quadrupole couplings", "method": {"name": "r²SCAN", "program": "dft", "known_error": "In our tests on 74 crystals, 83 quadrupole couplings of various elements lay typically 10% from the measured ones, and within 25% four times in five, though small ones can be far off."}, "notes": ["The gradients are for atoms at rest. Vzz is the tensor's principal value of largest size. A coupling is the size of eQVzz/h, for the isotope's tabulated quadrupole moment Q (Stone, IAEA, INDC(NDS)-0833, 2021). A site's number counts its element's sites in the structure's order."], "structure": {"cell": {"a": 3.135, "c": 12.49}, "sites": [["Ti", "2g", 0, 0, 0.1331], ["Ti", "2g", 0, 0, 0.3784], ["Nb", "1c", 0.5, 0.5, 0], ["Rh", "1d", 0.5, 0.5, 0.5], ["Rh", "2h", 0.5, 0.5, 0.2619]], "relaxed_in": "r²SCAN", "starting_structure": "a calculated one from the Alexandria database"}, "values": {"sites": {"Ti1": {"Vzz_1e21_V_per_m2": 0.36, "asymmetry": 0.0, "isotope": "49Ti", "quadrupole_coupling_size_MHz": 2.13, "highest_NQR_line_MHz": 0.456}, "Ti2": {"Vzz_1e21_V_per_m2": 0.94, "asymmetry": 0.0, "isotope": "49Ti", "quadrupole_coupling_size_MHz": 5.6, "highest_NQR_line_MHz": 1.2}, "Nb": {"Vzz_1e21_V_per_m2": 9.52, "asymmetry": 0.0, "Vzz_axis": "along c", "isotope": "93Nb", "quadrupole_coupling_size_MHz": 73.6, "highest_NQR_line_MHz": 12.3}, "Rh1": {"Vzz_1e21_V_per_m2": -3.93, "asymmetry": 0.0}, "Rh2": {"Vzz_1e21_V_per_m2": -5.73, "asymmetry": 0.0}}}, "ground_state": {"method": "r²SCAN", "program": "dft", "energy_above_hull_meV_per_atom": 48, "magnetic_order": "none"}, "notes_on_the_results": {"notes": ["By Löwdin's projections, Nb's d orbitals hold 4.59 electrons, and dxy + dx²−y² − (dxz + dyz)/2 − dz² is +0.03, with z along the axis of Vzz. These counts move charge from anions to cations, so they compare only between sites with like neighbours, and to about 0.03 electron. A positive imbalance makes Vzz more positive, but uneven p orbitals, which aren't counted, often outweigh it.", "At Ti1, Ti2, Rh1 and Rh2, a coarser mesh of k-points may change the gradient by up to a quarter, or by 0.04 × 10²¹ V/m² where it is small."]}, "run_times": {"this_property": ["r²SCAN single point with electric field gradients (8 atoms, 3,200 k-points): 18 s on 16 vCPUs (AMD EPYC).", "r²SCAN single point with electric field gradients (8 atoms, 1,536 k-points): 29 s on 4 vCPUs (AMD EPYC).", "r²SCAN single point (8 atoms, 726 k-points): 23 s on 4 vCPUs (AMD EPYC).", "Together these used 8.3 vCPU-minutes."]}}